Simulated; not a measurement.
{"formula": "BaBi2Ta2O9", "space_group": "I4/mmm", "property": "large polarons", "method": {"name": "r²SCAN, by Fröhlich's model and Feynman's solution of it, from the band masses, the Born charges and the vibrations at Γ", "program": "dft", "known_error": "In our tests on six simple semiconductors and halides, the electrons' coupling lay within 20% of the value that follows from measurements in five (listed by Devreese, arXiv:cond-mat/0004497) and was half of it in CuCl (whose measured phonon we took from memory), and holes, edges of d or f bands and compounds of Pb, Bi or Po weren't tested."}, "notes": ["The values leave out spin–orbit coupling.", "The remaining notes are on the crystal's structure and ground state.", "A real form can lie above another if it is made at high pressure or temperature. DFT can also misrank two forms, as r²SCAN puts rutile above anatase, and hcp Co above bcc.", "With spin–orbit coupling a gap in r²SCAN is usually too narrow, so it needn't be nearer the real one than the gap without."], "caution": "Some of these results are doubtful; see the notes after them.", "values": {"electron_frohlich_coupling": null, "electron_polaron_binding_meV": null, "electron_polaron_mass_m_e": null, "hole_frohlich_coupling": null, "hole_polaron_binding_meV": null, "hole_polaron_mass_m_e": null, "mean_longitudinal_polar_phonon_meV": null}, "structure": {"cell": {"a": 3.936, "c": 24.772}, "sites": [["Ba", "2a", 0, 0, 0], ["Bi", "4e", 0, 0, 0.2013], ["Ta", "4e", 0, 0, 0.411], ["O", "2b", 0, 0, 0.5], ["O", "4d", 0, 0.5, 0.25], ["O", "4e", 0, 0, 0.3357], ["O", "8g", 0, 0.5, 0.0816]], "relaxed_in": "r²SCAN", "starting_structure": "a calculated one from the Materials Project"}, "ground_state": {"method": "r²SCAN", "program": "dft", "energy_above_hull_meV_per_atom": 17, "magnetic_order": "none"}, "notes_on_the_results": {"notes": ["A vibration at Γ is imaginary, at 58i cm⁻¹, so the crystal would distort. That vibration's kinetic energy is 56% Bi, 24% O and 14% Ta. The model can't be solved with that vibration. ε∞, which doesn't depend on the vibrations, is 5.57.", "The remaining notes are on the crystal's structure and ground state.", "The crystal lies 17 meV per atom above another structure of this formula, one built by analogy with a form of BaBi₂Nb₂O₉, in space group Cmc2_1.", "Without spin–orbit coupling, a wide gap in r²SCAN of an oxide of Bi is typically within about 10% of the measured edge of absorption."]}, "run_times": {"this_property": ["r²SCAN DFPT Γ-point phonons, permittivity and Born charges with their ground state (14 atoms, 100 k-points, further k-points of its own for the field's response): 34 s on 16 vCPUs (AMD EPYC).", "r²SCAN single point with band energies, 3 runs (14 atoms, 49 k-points): from 7 s (bands at 6 k-points) to 16 s (bands at 49 k-points) on 4 vCPUs (AMD EPYC), summing to 35 s.", "Together these used 11 vCPU-minutes."]}}